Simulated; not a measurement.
{"formula": "Cu4AuGa2", "space_group": "Immm", "property": "orbital make-up of the electronic states", "method": {"name": "r²SCAN, with Löwdin's projections of the states", "program": "our DFT code", "known_error": "In our tests on 61 crystals, our DFT code and VASP agreed within 0.05 eV on a centre and 1 point on a share nine times in ten, but another choice of orbitals often changes a share by 10 to 60% of itself, and typically moves a centre by 0.1 eV, or by 0.3 for an early metal's d and 0.7 for a metal's p."}, "notes": ["Our DFT code projects the states on free atoms' orbitals, made orthogonal by Löwdin's method, and our own script averages over energy, so counts and shares are approximate.", "A shell's centre is the mean energy of the middle 80% of its filled states, over all its element's atoms, and its marks are the means around their 10% and 90% points. Its count includes its share of the bonds, so a formally empty shell has one too.", "Energies are from the Fermi level, and states are counted down to −12 eV, or −17 for Ga 4s and Ga 4p. A shell may have gaps between its marks, so its centre is a mean and needn't be a level. Weight in a distant band can pull a mark far out, and the centre too.", "Densities of states are of both spins, and are converged to about 5%, except beside narrow peaks and in dips. Those at the Fermi level are averaged over about 0.1 eV, so beside a steep edge they take in its tail.", "The rest of the states lies in shells that aren't named, such as most elements' outer s, or in no orbital, as between the atoms. Most metals' empty p shells aren't projected on, so their neighbours' counts and shares take in part of that weight.", "These states are calculated without spin–orbit coupling, which would split Au 5d."], "structure": {"cell": {"a": 2.838, "b": 4.083, "c": 16.587}, "sites": [["Cu", "4i", 0, 0, 0.2656], ["Cu", "4j", 0.5, 0, 0.1392], ["Au", "2a", 0, 0, 0], ["Ga", "4j", 0.5, 0, 0.394]], "relaxed_in": "r²SCAN", "starting_structure": "a calculated one from the Alexandria database"}, "values": {"filled_shells": {"Cu 3d": {"electrons_per_atom": 9.7, "centre_eV": -3.21, "lower_mark_eV": -4.6, "upper_mark_eV": -2.0}, "Au 5d": {"electrons_per_atom": 9.6, "centre_eV": -5.01, "lower_mark_eV": -6.5, "upper_mark_eV": -2.9}, "Ga 4s": {"electrons_per_atom": 1.3, "centre_eV": -6.77, "lower_mark_eV": -10.0, "upper_mark_eV": -1.3}, "Ga 4p": {"electrons_per_atom": 2.5, "centre_eV": -4.06, "lower_mark_eV": -8.1, "upper_mark_eV": -0.6}}, "states_at_the_fermi_level_per_eV_per_atom": 0.31, "mean_states_per_eV_per_atom_in_ranges_from_the_fermi_level": {"−1.5 to 0 eV": 0.38, "−0.3 to 0 eV": 0.32, "0 to 0.3 eV": 0.28, "0 to 1.5 eV": 0.23}, "shares_at_the_fermi_level_percent": {"Ga 4p": 37, "Cu 3d": 21, "Ga 4s": 9, "Au 5d": 4, "the rest": 30}, "states_at_the_fermi_level_per_eV_per_atom_of_its_element": {"Cu 3d": 0.11, "Au 5d": 0.091, "Ga 4s": 0.094, "Ga 4p": 0.4}}, "ground_state": {"method": "r²SCAN", "program": "our DFT code", "energy_above_hull_meV_per_atom": 40, "magnetic_order": "none"}, "notes_on_the_results": {"notes": ["Within 1.5 eV of the Fermi level the density of states, per eV and atom and averaged over about 0.1 eV, is highest (0.49) at the lower end of that range. Within 1.5 eV of the Fermi level it is lowest (0.19) at +1.10 eV."]}, "run_times": {"this_property": ["Our DFT code, r²SCAN single point with density of states (7 atoms, 13×13×13 k-mesh, 23×23×23 k-mesh for the density of states): 52 s on 16 vCPUs (AMD EPYC)."]}}